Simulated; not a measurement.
{"formula": "Ti2Cu3", "space_group": "I4/mmm", "property": "magnetic ground state among collinear orders", "method": {"name": "r²SCAN", "program": "dft", "known_error": "On metals with no moment on V to Ni or in an f shell in our tests, it told rightly whether a magnet has a net moment or is an antiferromagnet in 4 of 7, gave moments to 7 of 18 that have no magnetic order, and made weak magnets' moments several times too large."}, "notes": ["The moments are spins alone, and a site's is that within a sphere whose radius is about 0.4 of its atom's shortest bond.", "A label such as Cu1 counts that element's sites, in the structure's order.", "A real form can lie above another if it is made at high pressure or temperature. DFT can also misrank two forms, as r²SCAN puts rutile above anatase, and hcp Co above bcc.", "r²SCAN can give a metal moments that are too large, or that the real one lacks, and can choose the wrong order."], "caution": "Some of these results are doubtful; see the notes after them.", "values": {"magnetic_order": "antiferromagnetic", "kind_of_order_is_decided_in_this_method": false, "net_moment_μB_per_formula_unit": 0.0, "site_moments_μB": {"Ti": [0.48, -0.48], "Cu1": [0.07, -0.07], "Cu2": [0.03, -0.03]}, "list_of_orders": [{"order": "the ground state's order (spins opposed in none of the Ti–Ti pairs at 2.98 Å, none at 3.10 Å and all at 4.67 Å)", "energy_meV_per_magnetic_atom": -4.3}, {"order": "parallel spins", "energy_meV_per_magnetic_atom": 0}, {"order": "spins opposed in all of the Ti–Ti pairs at 2.98 Å, none at 3.10 Å and all at 4.67 Å", "energy_meV_per_magnetic_atom": 11.9}, {"order": "spins opposed in all of the Ti–Ti pairs at 2.98 Å, none at 3.10 Å and none at 4.67 Å (0.4 μB on Ti)", "energy_meV_per_magnetic_atom": 13.8}]}, "structure": {"cell": {"a": 3.099, "c": 14.207}, "sites": [["Ti", "4e", 0, 0, 0.3952], ["Cu", "2a", 0, 0, 0], ["Cu", "4e", 0, 0, 0.2062]], "relaxed_in": "r²SCAN", "starting_structure": "a calculated one from the Materials Project"}, "ground_state": {"method": "r²SCAN", "program": "dft", "energy_above_hull_meV_per_atom": 40}, "notes_on_the_results": {"notes": ["By their coarse meshes of k-points, the list's energies can be several meV off.", "Another structure of this formula, a measured one (COD 1525232) in space group P4/nmm, lies 38 meV per atom below the crystal.", "The magnetic order is undecided, since the lowest states are too close to rank with confidence. One of them has a net moment of 1.3 μB per formula unit, and the values are for another. Spins are parallel out to 4.38 Å, and opposed in all of the Ti–Ti pairs at 4.67 Å and in none at 5.30 Å. The spins form (001) layers 3.0 to 4.1 Å apart, two up and two down.", "This is the lowest state found from ten collinear starts. The list's distances and energies, per Ti, are from rougher runs with fewer k-points, on the structure relaxed from parallel spins. With the full k-points, and relaxed only where that promised a gain, this state lies 3.3 meV per Ti below parallel spins. The list leaves out further states, from +15.2 up."]}}